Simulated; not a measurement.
{"formula": "Y6GaSe3S2", "space_group": "C2/m", "property": "optical response and colour of a metal", "method": {"name": "r²SCAN", "program": "dft", "known_error": "In our tests on 21 metals, its reflectance near 633 nm missed the measured one by 4 percentage points in the median, but by 19 to 28 in copper, TiN and AuAl₂, and in an earlier test by 38 in VN."}, "notes": ["The spectrum is that of independent particles, without local fields or spin–orbit coupling. The free electrons' damping isn't calculated, but taken as 0.1 eV. The transitions between bands are smeared by 0.1 eV, and their lifetimes, which would smooth peaks and dips, are left out.", "A reflectance is a flat surface's at normal incidence, and the colour is that of its mirror reflection in daylight. They and ε are means over polarisations. The film is free-standing and has that mean ε, and the sunlight is AM1.5G. The sphere is far smaller than the wavelength, and a value for a range is a mean over photon energy.", "The lowest plasmon is taken as the first energy at which ε₁ rises through zero with an ε₂ under 2, or under 5 if that zero is sharp. The strongest peak of energy loss can lie far higher. Over 8 eV ε₁ often grazes zero, so the plasmon can be many eV wide, and another zero could have counted. Its energy hasn't been tested against measurement."], "structure": {"cell": {"a": 6.973, "b": 12.08, "c": 7.075, "beta": 109.16}, "sites": [["Y", "4i", 0.2539, 0, 0.7667], ["Y", "8j", 0.2436, 0.1658, 0.2335], ["Ga", "2a", 0, 0, 0], ["Se", "2d", 0, 0.5, 0.5], ["Se", "4h", 0, 0.1678, 0.5], ["S", "4g", 0, 0.3335, 0]], "relaxed_in": "r²SCAN", "starting_structure": "a calculated one from the Alexandria database"}, "values": {"unscreened_plasma_energy_of_free_electrons_eV": 4.13, "least_unscreened_plasma_energy_over_polarisations_eV": 3.61, "polarisation_of_plasmon_and_onset": "in the direction in which the crystal conducts best", "lowest_plasmon_eV": 16.78, "interband_onset_eV": null, "reflectance_percent": {"450 nm": 27, "550 nm": 29, "633 nm": 36, "650 nm": 38}, "permittivity_at_633_nm": {"ε1": -0.02, "ε2": 7.1}, "interband_ε2": {"0.5 eV": 20, "0.75 eV": 11, "1 eV": 7.1, "1.25 eV": 6.4, "1.5 eV": 8.6, "2 eV": 6.6, "3 eV": 5.4, "5 eV": 5.7}, "plasmonic_quality_−ε1/ε2_at_633_nm": 0.0, "colour_CIELAB": {"L*": 62, "a*": 5, "b*": 5, "C*": 7}, "sunlight_absorbed_by_an_opaque_piece_percent": 55, "daylight_through_a_10_nm_film_percent": 55, "width_of_hyperbolic_range_eV": 0.0, "absorption_of_a_small_sphere_in_water_um2_per_um3": {"400 to 700 nm": 25, "700 to 1350 nm": 15}, "mean_interband_ε2_from_800_to_2500_nm": 9.3}, "ground_state": {"method": "r²SCAN", "program": "dft", "energy_above_hull_meV_per_atom": 1, "magnetic_order": "none"}, "notes_on_the_results": {"notes": ["The free electrons' plasma energy is 4.13 eV (4.4 along b, 4.3 along a and 3.6 perpendicular to the ab plane). The plasmon is given for light polarised in the direction in which the crystal conducts best. That polarisation's ε₁ first rises through zero at 1.44 eV, but with an ε₂ of 7.6 that is too damped to count as a plasmon. The lowest zero that is sharp, or has little loss, is the plasmon at 16.78 eV.", "Up to 8 eV, the mean ε₂ of the transitions between bands has a local peak of 8.7 at 1.6 eV. For light polarised in the direction in which the crystal conducts best, the ε₂ of the transitions between bands is already over 1 at 0.3 eV, the lowest energy that is looked at, so no onset is given. A clear window, in which it stays under 1 just above the plasmon, is looked for only where the plasmon lies under 5 eV.", "At 633 nm, by axis, ε is −0.34 + 7.4i at 25° from a, 0.12 + 6.8i along b and 0.16 + 7.0i at 44° from c. Depending on the polarisation, the reflectance runs from 36 to 38%, a contrast of 3 points by the unrounded values.", "Between 0.5 and 5 eV, a small sphere of it in water absorbs with its most prominent peak at 3.40 eV, where its cross-section for each volume is 31 μm² per μm³ and ε is 1.9 + 4.4i for the polarisation that absorbs most. The sphere's plasmon needs ε₁ near −3.5 and a small ε₂.", "From 1.37 eV to 1.79 eV, ε₁ is negative for one polarisation and positive for another, and that is the widest of several such stretches. But to count as hyperbolic it has to be larger in size than ε₂ in both, and no such range is 0.05 eV wide. Within that stretch it comes nearest at 1.44 eV, where ε is −1.2 + 9.7i at 31° from c and 0.71 + 8.7i at 12° from a."]}, "run_times": {"this_property": ["r²SCAN single point with independent-particle optics (12 atoms, 240 k-points, 180 bands, k·p interpolation between the k-points): 74 s on 16 vCPUs (AMD EPYC)."]}}